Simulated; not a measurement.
{"formula": "HfZr3O8", "space_group": "I-42m", "property": "point defect", "of": {"defect": "Nb on Zr's site", "site": ["Zr", "4d", 0, 0.5, 0.25]}, "method": {"name": "HSE06 supercell at one k-point, with the atoms relaxed from where r²SCAN left them after a search in PBEsol, and corrected for its size, with r²SCAN's changes of energy in a larger supercell of 144 atoms", "program": "VASP 6.6.1, with our DFT code for the band gap and the permittivities, and pydefect 0.10.1 for the correction", "known_error": "Twenty donors' levels were 0.13 eV from measured ones on average, but the eight deeper than 0.1 eV were 0.3 off and the worst 1.2; those tests had no larger supercell and no relaxation in the hybrid."}, "notes": ["Where Nb has a partly filled d or f shell, its levels are less sure, since its starting structures and spins are r²SCAN's, and a hybrid too can misplace such a shell.", "Each charge's spin was chosen in PBEsol, at a k-point that splits degenerate levels, so a higher one may be the true one. Only the nearest neighbours are listed, so longer bonds may be left out. An element's sites are numbered in the order in which the structure lists them.", "The remaining notes are on the crystal's structure and ground state.", "The gap in r²SCAN is typically 20 to 30% too narrow, by our tests."], "caution": "Some of these results are doubtful; see the notes after them.", "structure": {"cell": {"a": 5.084, "c": 10.444}, "sites": [["Hf", "2a", 0, 0, 0], ["Zr", "2b", 0, 0, 0.5], ["Zr", "4d", 0, 0.5, 0.25], ["O", "8i", 0.2487, 0.2487, 0.098], ["O", "8i", 0.2501, 0.2501, 0.8487]], "relaxed_in": "r²SCAN", "starting_structure": "an ordered model of a disordered alloy, made by putting other elements into a structure from the Materials Project or the Crystallography Open Database and relaxing it with the learned potential PET-OMat"}, "values": {"host_band_gap_eV": 5.84, "stable_charges": [1, 0, -1], "transition_levels": [{"charges": "+1/0", "above_valence_band_eV": 3.91, "below_conduction_band_eV": 1.93}, {"charges": "0/-1", "above_valence_band_eV": 4.44, "below_conduction_band_eV": 1.39}], "capture_of_a_carrier": {"charge_before": 0, "captures": "hole", "zero_phonon_line_eV": 3.91, "relaxation_energy_eV": 1.11, "mean_phonon_energy_meV": 71, "huang_rhys_factor": 15.7, "classical_barrier_to_nonradiative_capture_eV": 1.76, "emission_peak_if_radiative_eV": 2.8, "emission_width_at_300_K_eV": 0.7}}, "ground_state": {"method": "r²SCAN", "program": "our DFT code", "energy_above_hull_meV_per_atom": 32, "magnetic_order": "none"}, "notes_on_the_results": {"notes": ["Charges from +1 to −1 were calculated, in a supercell of 60 atoms whose images lie 9.6 Å apart. There, at one mean-value k-point, away from Γ, VASP relaxed 22 defect structures with PBEsol, and then, with r²SCAN, the best at each charge that the defect held. A relaxation stops, often at its first step in the second functional, once it is predicted to gain under 4 meV more in the first or 8 meV in the second, and that gain is counted. One that runs out of steps may have up to 50 meV left. The size correction (after Kumagai and Oba) uses a static permittivity of 18 to 86 by axis. Each of two sites of Zr had its own search through the charges. The numbers here are for the site Zr2, on which the defect costs least in r²SCAN, to within 0.05 eV, at a charge of 0.", "VASP then relaxed the perfect cell and three of the defect's structures in HSE06, on the same lattice. The perfect cell's atoms hardly moved. The valence-band top is the perfect cell's highest level, moved by r²SCAN's step from its k-point to the true top. The gap of 5.84 eV is HSE06's by our DFT code on r²SCAN's structure, plus the 0.01 eV by which relaxing widened it at the cell's k-point. These values leave out spin–orbit coupling, which hardly changes the ground state's gap.", "With r²SCAN, VASP also relaxed the states that are stable or nearly so in a larger supercell, of 144 atoms whose images lie 12.0 Å apart, and corrected them likewise. That changed their energies by +0.02 eV at +1, −0.01 eV at 0 and +0.04 eV at −1. HSE06 wasn't run in that cell, and its energies at those charges are given the same changes.", "As the Fermi level rises through the gap, the defect's charge goes from +1 to 0, then −1. (+1/0) lies 3.91 eV above the valence-band top and 1.93 eV below the conduction-band bottom. (0/−1) lies 4.44 eV above the valence-band top and 1.39 eV below the conduction-band bottom.", "Counting from the valence-band top, the study from r²SCAN's energies, in HSE06's gap of 5.83 eV on r²SCAN's structure, has (+1/0) at 4.06 eV; (0/−1) at 4.49 eV.", "At a charge of +1, it has 8 O at 1.94 to 2.46 Å, where Zr had 8 O at 2.07 to 2.40 Å. At a charge of 0, with one unpaired electron and 94% of the atoms' spin on one Nb, it has 8 O at 2.03 to 2.44 Å, where Zr had 8 O at 2.07 to 2.40 Å. At a charge of −1, with two unpaired electrons and 94% of the atoms' spin on one Nb, it has 8 O at 2.15 to 2.42 Å, where Zr had 8 O at 2.07 to 2.40 Å.", "The defect's own relaxation in HSE06 gained 0.01 eV at +1, 0.01 eV at 0 and 0.01 eV at −1.", "At a charge of 0 the defect can capture a hole from the valence-band top, which frees 3.91 eV. The atoms then move, by 2.4 amu^½ Å in mass-weighted distance, and give 1.11 eV to phonons, so the emission peaks at 2.80 eV. Of that relaxation, 0.43 eV is the correction for the cell's size, mostly for the ions' polarisation beyond it. The motion and its forces are only those within the cell. By the forces that set off that motion, the phonons' mean energy is 71 meV, and so the Huang–Rhys factor is 16. That makes the band 0.66 eV wide at half its height in the cold, and 0.70 eV at 300 K. The two states' parabolas cross 1.8 eV up, which is the classical barrier to capture without light. Any error in HSE06's gap passes into these energies. Stiff modes rule the phonons' mean energy, so the Huang–Rhys factor is a lower bound. In our one test, HSE06 put the emission of C in GaN 0.6 eV too low.", "The levels on the other site are only for information, and are from r²SCAN's energies in the first supercell, counted from HSE06's valence-band top. On Zr1 it costs 0.08 eV more in mid-gap, and has (+1/0) at 4.05 eV; (0/−1) at 4.38 eV.", "HSE06 often makes so wide a gap too narrow, by a few tenths of an eV or, in the widest, by over 2 eV, so levels may lie further from one edge or both than is given, and one just inside the true gap may be missed."]}, "run_times": {"this_property": ["Our DFT code, HSE06 single point with band energies (12 atoms, 75 k-points, bands at 7 k-points): 78 s on 16 vCPUs (AMD EPYC).", "Our DFT code, r²SCAN single point with band energies (12 atoms, 147 k-points, bands at 4 k-points): 10 s on 4 vCPUs (AMD EPYC).", "Our DFT code, r²SCAN DFPT Γ-point phonons, permittivity and Born charges with their ground state (12 atoms, 75 k-points, 75-point k-mesh for the density and further k-points of its own for the field's response): 21 s on 16 vCPUs (AMD EPYC).", "pydefect, finite-size charge corrections, 25 runs: 1 to 4 s each on 4 vCPUs (AMD EPYC), summing to 53 s.", "Its runs, timed or not, include those on the perfect crystal, and the semilocal search for the defect's structures."]}}